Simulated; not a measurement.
{"series": "the O 1s line of O that is bonded to three Hf and one Al at an interface, from that of the amorphous HfO₂ there, by the stack", "what_changes": "the stack, and the atom's own place and strain", "about": "These values are gathered from the members' own records, and the series may have further members that aren't given here. A pair of members is compared in the methods that have both. The methods disagree on it if two put it in opposite orders, each by more than any stated margin, and it's otherwise too close to tell if one is within that margin. Signs are counted likewise. A percentage is null where the mean size is within the margin. Agreement between methods doesn't show that they're right.", "quantities": [{"quantity": "its shift, in eV", "methods_and_checks": [{"for": ["O175 in a stack of amorphous HfO₂ between Ti₃AlC(001) electrodes, 1.8 Å into the amorphous HfO₂ from the electrode's outer plane at interface 2"], "about": "XPS binding energies by ΔSCF in VASP 6.6.1, with plane waves to 420 eV and PAW potentials, in the meta-GGA r²SCAN, the meta-GGA LAK and the GGA PBEsol, each self-consistent. A binding energy is the total energy with one core electron taken from one atom, less the ground state's, with the atoms held. The valence electrons relax about the hole. The hole is spherical and has no spin, and the other core electrons are frozen, so there are no multiplets, spin–orbit splittings, satellites or widths. The structures were relaxed beforehand in our DFT code's r²SCAN. The runs have the one k-point (¼, ¼, 0), 0.2 eV of Gaussian smearing and no spin. The electron goes to the Fermi level, so the cell stays neutral. The hole's periodic images are removed by this study's own model of a Gaussian charge between grounded plates, with the oxide's calculated optical permittivity. The metal's electrons screen the hole, partly on its own atom, whose gain is counted in the bands within about 1 eV of the Fermi level. Holes are made only in the metal and within about 5.5 Å of it, since in so small a cell a further one and its images can pull the oxide's conduction band down to the Fermi level. Each binding energy is calculated as a difference from the same line in a gas, and put on an absolute scale by the measured O 1s at 539.9 eV in H₂O (as given in Huang, J. Chem. Theory Comput., 20, 7990, 2024). A shift uses no measured value. Against measurements, this study's HSE06 values (r²SCAN's at metals) were off on average by 0.32 eV (28.4%) in 55 shifts of atoms at interfaces or defects (with the right sign in 50 of the 51 of 0.3 eV or more), 0.33 eV (12.1%) in 16 shifts between layers (with the right sign in 16 of the 16 of 0.3 eV or more) and 0.42 eV (42% of a typical shift of 1 eV) in 38 lines counted from another element's or from a metal's Fermi level. Our marks are 25% with nine right signs in ten for each of the first two groups, and 0.5 eV for the third. By those, the first misses. Without GeO₂'s values, whose miss led us to change Ge's PAW file, the first group was 0.29 eV (26.6%) off, and the first misses. 49 more measured values have no calculated one. A measured peak's assignment to a bonding is itself often inferred, and some were measured on another shell, as Ga's and Ge's 3d. Of the shifts in the first two groups, O's 12 were 0.50 eV (32.1%) off. As a test of the frozen core, HSE06's shifts between gas molecules were set against all-electron ΔSCF in PySCF: O 1s was, on average over 15 shifts, 0.02 eV (1%) off. Each value is one atom's, in one small model, and atoms of one bonding differ by a few tenths of an eV in a glass. The core is frozen but for the hole."}, {"for": ["O214 in a stack of amorphous HfO₂ on amorphous Al₂O₃, 0.5 Å into the amorphous HfO₂ from interface 2"], "about": "XPS binding energies by ΔSCF in VASP 6.6.1, with plane waves to 420 eV and PAW potentials, in the screened hybrid HSE06, the meta-GGA r²SCAN and the GGA PBEsol, each self-consistent. A binding energy is the total energy with one core electron taken from one atom, less the ground state's, with the atoms held. The valence electrons relax about the hole. The hole is spherical and has no spin, and the other core electrons are frozen, so there are no multiplets, spin–orbit splittings, satellites or widths. The structures were relaxed beforehand in our DFT code's HSE06. The runs have the one k-point (¼, ¼, ¼). The electron leaves the cell, and the hole's periodic images are removed by this study's own solution of Komsa and Pasquarello's model, with the layers' calculated optical permittivities. That leaves a lone hole at its nearest interface, with the thick layer on each side going on for ever, and with any layer of under 8.5 Å between them as it is. No layer has free carriers. Each binding energy is calculated as a difference from the same line in a gas, and put on an absolute scale by the measured O 1s at 539.9 eV in H₂O (as given in Huang, J. Chem. Theory Comput., 20, 7990, 2024). A shift uses no measured value. The valence edge of amorphous HfO₂ is its bulk's, at the layer's middle in the clean stack, in each functional's own bands, and a crystal's includes spin–orbit coupling. Its distance from this cell's last filled level is our DFT code's, with r²SCAN's for PBEsol. A measurement from the Fermi level is higher by that level's height over the edge. Against measurements, this study's HSE06 values (r²SCAN's at metals) were off on average by 0.32 eV (28.4%) in 55 shifts of atoms at interfaces or defects (with the right sign in 50 of the 51 of 0.3 eV or more), 0.33 eV (12.1%) in 16 shifts between layers (with the right sign in 16 of the 16 of 0.3 eV or more) and 0.42 eV (42% of a typical shift of 1 eV) in 38 lines counted from another element's or from a metal's Fermi level. Our marks are 25% with nine right signs in ten for each of the first two groups, and 0.5 eV for the third. By those, the first misses. Without GeO₂'s values, whose miss led us to change Ge's PAW file, the first group was 0.29 eV (26.6%) off, and the first misses. 49 more measured values have no calculated one. A measured peak's assignment to a bonding is itself often inferred, and some were measured on another shell, as Ga's and Ge's 3d. Of the shifts in the first two groups, O's 12 were 0.50 eV (32.1%) off. As a test of the frozen core, HSE06's shifts between gas molecules were set against all-electron ΔSCF in PySCF: O 1s was, on average over 15 shifts, 0.02 eV (1%) off. Each value is one atom's, in one small model, and atoms of one bonding differ by a few tenths of an eV in a glass. The core is frozen but for the hole."}], "members": [{"member": "O175 in a stack of amorphous HfO₂ between Ti₃AlC(001) electrodes, 1.8 Å into the amorphous HfO₂ from the electrode's outer plane at interface 2", "note": "At a gate the oxide's mean line has the screening of up to three holes, which the metal screens unevenly, so it's uncertain by a few tenths of an eV.", "r²SCAN": -0.6, "LAK": -0.64, "PBEsol": -0.52}, {"member": "O214 in a stack of amorphous HfO₂ on amorphous Al₂O₃, 0.5 Å into the amorphous HfO₂ from interface 2", "HSE06": 0.61, "r²SCAN": 0.58, "PBEsol": 0.56}], "agreement": {"margin": 0.1, "all methods": {"on_each_member's_sign": {"agree": 2, "disagree": 0}, "on_each_pair's_order": {"agree": 1, "disagree": 0}}, "PBEsol against r²SCAN": {"on_each_member's_sign": {"agree": 2, "disagree": 0}, "on_each_pair's_order": {"agree": 1, "disagree": 0}, "mean_difference": 0.03, "mean_absolute_difference_as_percent_of_the_mean_size": 8.5, "mean_absolute_difference_in_changes_between_members_as_percent_of_their_mean_size": 8.5}}}]}